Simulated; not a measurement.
{"formula": "GeAs2Se4", "space_group": "R-3m", "property": "lattice thermal conductivity", "of": {"temperature_K": 300}, "method": {"name": "harmonic phonons by finite displacements in r²SCAN+rVV10", "program": "Our DFT code for the forces and phonopy 4.13 for the interpolation, with our own scripts for the force constants and sums", "known_error": "In our tests of r²SCAN, 11 of 136 crystals with a measured structure had an imaginary mode, and in 7 crystals whose lowest mode was at 20i to 73i cm⁻¹, VASP's lay within 9 cm⁻¹ of it."}, "caution": "Some of these results are doubtful; see the notes after them.", "structure": {"cell": {"a": 3.82, "c": 37.696}, "sites": [["Ge", "3a", 0, 0, 0], ["As", "6c", 0, 0, 0.4239], ["Se", "6c", 0, 0, 0.1282], ["Se", "6c", 0, 0, 0.2896]], "relaxed_in": "r²SCAN+rVV10", "starting_structure": "a calculated one, made by putting other elements into a structure from the Materials Project or the Crystallography Open Database and relaxing it with the learned potential PET-OMat"}, "values": {"conductivity_W_per_m_K": null}, "ground_state": {"method": "r²SCAN+rVV10", "program": "our DFT code", "energy_above_hull_meV_per_atom": 73, "magnetic_order": "none"}, "notes_on_the_results": {"notes": ["No conductivity was calculated, since the Boltzmann equation needs every phonon to be real.", "There are imaginary modes at 4 of the 4 wavevectors that were calculated. The lowest calculated mode is 67i cm⁻¹ at Γ. It has 45% of its kinetic energy on As, 41% on Se and 13% on Ge, and moves the atoms mostly perpendicular to c. As moves furthest. So the crystal would distort at 0 K, unless zero-point motion prevents it. Heat can make such a structure stable, which harmonic phonons can't show.", "The remaining notes are on the crystal's structure and ground state.", "At its size, the gap in r²SCAN+rVV10 is typically 20 to 40% too narrow, by our tests, and can be under half the real one."]}, "run_times": {"this_property": ["Our DFT code, r²SCAN+rVV10 single point (7 atoms, 512 k-points): 19 s on 4 vCPUs (AMD EPYC).", "Our DFT code, r²SCAN+rVV10 single point, 28 runs: from 16 s (7 atoms, 512 k-points) to 67 s (14 atoms, 256 k-points) on 16 vCPUs (AMD EPYC), summing to 18 min.", "Our DFT code, r²SCAN DFPT permittivity and Born charges with their ground state (7 atoms, 256 k-points, 1,352-point k-mesh for the density and further k-points of its own for the field's response): 2.9 min on 4 vCPUs (AMD EPYC 9R45).", "phonopy, phonon spectrum and thermal properties from given force constants (7 atoms): 2 s on 4 vCPUs (AMD EPYC).", "phonopy, phonon density of states from given force constants (7 atoms): 2 s on 4 vCPUs (AMD EPYC).", "Together these used 4.9 vCPU-hours."]}}